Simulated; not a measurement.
{"formula": "TiTaN", "space_group": "P3m1", "property": "optical response and colour of a metal", "method": {"name": "r²SCAN", "program": "dft", "known_error": "In our tests on 21 metals, its reflectance near 633 nm missed the measured one by 4 percentage points in the median, but by 19 to 28 in copper, TiN and AuAl₂, and in an earlier test by 38 in VN."}, "notes": ["The spectrum is that of independent particles, without local fields or spin–orbit coupling. The free electrons' damping isn't calculated, but taken as 0.1 eV. The transitions between bands are smeared by 0.1 eV, and their lifetimes, which would smooth peaks and dips, are left out.", "A reflectance is a flat surface's at normal incidence, and the colour is that of its mirror reflection in daylight. They and ε are means over polarisations. The film is free-standing and has that mean ε, and the sunlight is AM1.5G. The sphere is far smaller than the wavelength, and a value for a range is a mean over photon energy.", "The lowest plasmon is taken as the first energy at which ε₁ rises through zero with an ε₂ under 2, or under 5 if that zero is sharp. The strongest peak of energy loss can lie far higher. Over 8 eV ε₁ often grazes zero, so the plasmon can be many eV wide, and another zero could have counted. Its energy hasn't been tested against measurement."], "values": {"unscreened_plasma_energy_of_free_electrons_eV": 3.37, "least_unscreened_plasma_energy_over_polarisations_eV": 3.13, "polarisation_of_plasmon_and_onset": "along c", "lowest_plasmon_eV": 11.31, "interband_onset_eV": null, "reflectance_percent": {"450 nm": 49, "550 nm": 52, "633 nm": 51, "650 nm": 51}, "permittivity_at_633_nm": {"ε1": 4.7, "ε2": 21}, "interband_ε2": {"0.5 eV": 47, "0.75 eV": 46, "1 eV": 40, "1.25 eV": 30, "1.5 eV": 25, "2 eV": 21, "3 eV": 15, "5 eV": 9.6}, "colour_CIELAB": {"L*": 77, "a*": -2, "b*": 3, "C*": 3}, "sunlight_absorbed_by_an_opaque_piece_percent": 45, "daylight_through_a_10_nm_film_percent": 22, "width_of_hyperbolic_range_eV": 0.0, "absorption_of_a_small_sphere_in_water_um2_per_um3": {"400 to 700 nm": 14, "700 to 1350 nm": 5.0}, "mean_interband_ε2_from_800_to_2500_nm": 37}, "structure": {"cell": {"a": 3.026, "c": 4.837}, "sites": [["Ti", "1a", 0, 0, 0], ["Ta", "1b", "1/3", "2/3", 0.4926], ["N", "1c", "2/3", "1/3", 0.7601]], "relaxed_in": "r²SCAN", "starting_structure": "a calculated one from the Alexandria database"}, "ground_state": {"method": "r²SCAN", "program": "dft", "energy_above_hull_meV_per_atom": 42, "magnetic_order": "none"}, "notes_on_the_results": {"notes": ["The free electrons' plasma energy is 3.37 eV (3.1 across c and 3.8 along c). The plasmon is given for light polarised along c, where the crystal conducts best. That polarisation's ε₁ first rises through zero at 0.58 eV, but with an ε₂ of 47 that is too damped to count as a plasmon. The lowest zero that is sharp, or has little loss, is the plasmon at 11.31 eV.", "Up to 8 eV, the mean ε₂ of the transitions between bands has a local peak of 47 at 0.5 eV. For light polarised along c, the ε₂ of the transitions between bands is already over 1 at 0.3 eV, the lowest energy that is looked at, so no onset is given. A clear window, in which it stays under 1 just above the plasmon, is looked for only where the plasmon lies under 5 eV.", "The absorption of a small sphere of it in water has no strong, clear peak between 0.5 and 5 eV, but rises to 48 μm² per μm³ by 5 eV. The sphere's plasmon needs ε₁ near −3.5 and a small ε₂.", "From 4.16 eV to 5.33 eV, ε₁ is negative for one polarisation and positive for another, and that is the widest of several such stretches. But to count as hyperbolic it has to be larger in size than ε₂ in both, and no such range is 0.05 eV wide. Within that stretch it comes nearest at 5.00 eV, where ε is −1.6 + 9.2i across c and 4.2 + 10i along c."]}, "run_times": {"this_property": ["r²SCAN single point with independent-particle optics (3 atoms, 1,764 k-points, 23 empty bands): 12 min on 4 vCPUs (AMD EPYC)."]}}